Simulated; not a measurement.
{"formula": "C5H9LiO2", "space_group": "P2_1/c", "property": "band gap", "method": {"name": "HSE06, without phonons or spin–orbit coupling, but for the values that name the coupling", "program": "dft"}, "notes": ["Coordinates of k are in the reciprocal axes of the conventional cell."], "values": {"band_gap_eV": 7.08, "gap_type": "direct", "valence_top_at": "zone-boundary point k = (0.5, 0, 0)", "conduction_bottom_at": "zone-boundary point k = (0.5, 0, 0)", "least_direct_gap_eV": 7.08, "band_gap_with_spin_orbit_eV": 7.08}, "structure": {"cell": {"a": 14.183, "b": 4.891, "c": 8.311, "beta": 96.84}, "sites": [["Li", "4e", 0.0036, 0.0998, 0.1459], ["H", "4e", 0.1488, 0.155, 0.4063], ["H", "4e", 0.214, 0.196, 0.5954], ["H", "4e", 0.2235, 0.7015, 0.3696], ["H", "4e", 0.2825, 0.7142, 0.566], ["H", "4e", 0.3143, 0.1056, 0.291], ["H", "4e", 0.3686, 0.1415, 0.4902], ["H", "4e", 0.3898, 0.6336, 0.2803], ["H", "4e", 0.4481, 0.6898, 0.4769], ["H", "4e", 0.4754, 0.6034, 0.8144], ["C", "4e", 0.1027, 0.5948, 0.0889], ["C", "4e", 0.182, 0.0401, 0.5118], ["C", "4e", 0.2563, 0.6573, 0.9621], ["C", "4e", 0.3397, 0.5106, 0.9006], ["C", "4e", 0.4178, 0.7077, 0.8657], ["O", "4e", 0.0585, 0.047, 0.6833], ["O", "4e", 0.083, 0.6587, 0.5561]], "relaxed_in": "r²SCAN+rVV10", "starting_structure": "a measured one from the Crystallography Open Database"}, "ground_state": {"method": "r²SCAN+rVV10", "program": "dft", "energy_above_hull_meV_per_atom": 51, "band_gap_eV": 5.7, "magnetic_order": "none"}, "notes_on_the_results": {"notes": ["Spin–orbit coupling doesn't change the gap in r²SCAN on this structure, and so is taken not to change HSE06's."], "on_the_method": {"known_error": "In our tests on 19 crystals other than halides to which it gave over 6 eV, HSE06 missed the measured gap, mostly an edge of absorption, by 0.65 eV on average, and was usually too narrow."}}, "run_times": {"this_property": ["HSE06 single point with band energies (68 atoms, 12 k-points, bands at 6 k-points): 31 s on 16 vCPUs (AMD EPYC).", "r²SCAN single point, 2 runs (68 atoms): 7 s (18 k-points) and 14 s (80 k-points) on 16 vCPUs (AMD EPYC).", "r²SCAN single point with band energies, 2 runs (68 atoms, 18 k-points): 7 s (bands at 5 k-points) and 17 s (bands at 54 k-points) on 16 vCPUs (AMD EPYC).", "r²SCAN+SOC single point with band energies (68 atoms, 18 k-points, with a search for the band edges over many further k-points): 23 s on 16 vCPUs (AMD EPYC).", "Together these used 26 vCPU-minutes.", "Of these, the runs added for a study of the band edges with spin–orbit coupling (methods run: r²SCAN, r²SCAN+SOC) used 18 vCPU-minutes.", "A calculation may also rest on runs that weren't added for it."]}}